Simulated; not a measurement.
{"formula": "NiTe6O13", "space_group": "R-3", "property": "refractive index and optical absorption", "method": {"name": "r²SCAN+U by independent particles, moved to HSE06's gap, without excitons, local fields, phonons or spin–orbit coupling", "program": "dft", "known_error": "We have no test on magnets, and in our tests on 54 other crystals with direct gaps over 1.2 eV, it missed the refractive index measured below the gap by 3% on average."}, "notes": ["In a magnet one shift for all transitions is crude, and those within an ion's own shell, which colour many such crystals, are missing. If p, d or f levels of Te form a band edge, spin–orbit coupling mixes them, which can brighten a weak or forbidden transition, though not one that parity forbids.", "Spin–orbit coupling, which is left out, narrows the band gap by an estimated 0.07 eV, and may move the onsets by as much.", "The onsets share the error of HSE06's gap. In our tests on 44 magnetic insulators of 3d metals, HSE06 missed the measured gap, mostly an edge of absorption, by 0.7 eV on average, and was usually too wide.", "Coordinates of k are in the reciprocal axes of the conventional cell.", "The remaining notes are on the crystal's structure and ground state.", "In our tests on oxides of divalent Mn or Ni, the gap in r²SCAN with a U was mostly too narrow, by up to 1.8 eV.", "r²SCAN+U can choose the wrong magnetic order, or give one to a crystal that really has none."], "structure": {"cell": {"a": 10.181, "c": 19.047}, "sites": [["Ni", "6c", 0, 0, 0.243], ["Te", "18f", 0.0637, 0.2331, 0.9089], ["Te", "18f", 0.0829, 0.238, 0.4047], ["O", "6c", 0, 0, 0.4127], ["O", "18f", 0.0028, 0.2528, 0.5523], ["O", "18f", 0.0551, 0.1936, 0.8127], ["O", "18f", 0.0554, 0.1833, 0.0698], ["O", "18f", 0.0932, 0.8894, 0.3066]], "relaxed_in": "r²SCAN+U (U = 2.4 eV on Ni)", "starting_structure": "a measured one from the Crystallography Open Database"}, "values": {"refractive_index_at_long_wavelengths": 2.2, "electronic_permittivity": 4.85, "refractive_index_at_589_nm": 2.28, "refractive_index_at_589_nm_by_polarisation": {"across c": 2.31, "along c": 2.22}, "birefringence_at_long_wavelengths": 0.076, "birefringence_at_589_nm": 0.094, "abbe_number": 21, "onset_of_direct_absorption_at_1_per_μm_eV": 4.25, "onset_above_band_gap_eV": 0.06, "onset_of_direct_absorption_at_10_per_μm_eV": 4.34, "direct_absorption_at_589_nm_per_μm": 0, "efficiency_of_an_ideal_solar_cell_0.5_μm_thick_by_direct_absorption_percent": 0.0}, "ground_state": {"method": "r²SCAN+U", "program": "dft", "energy_above_hull_meV_per_atom": 7, "magnetic_order": "antiferromagnetic"}, "notes_on_the_results": {"notes": ["Every transition is moved up by 0.78 eV, which makes the least direct gap 4.25 eV, as in HSE06. The band gap in HSE06 is 4.19 eV, and without phonons nothing is absorbed between the two.", "The transition across r²SCAN+U's least direct gap, at a point near k = (0.41, 0.17, 0.25), is weak: its Kane energy 2|p|²/m is 0.13 eV, as a mean over polarisations (0.14 across c and 0.11 along c). The first transition at that point whose mean Kane energy is 1 eV or more lies 0.50 eV higher. But absorption is strong just above that gap, so the transition across the least direct gap doesn't describe the edge.", "Up to 11 eV, the mean ε₂, smoothed, has a peak of 6.8 at 6.3 eV."]}, "run_times": {"this_property": ["HSE06 single point with band energies (40 atoms, 16 k-points, bands at 6 k-points, spin-polarised): 2.8 min on 32 vCPUs (AMD EPYC).", "r²SCAN+U single point with independent-particle optics, 2 runs (40 atoms, 80 k-points, spin-polarised): 2.6 min (1 k-point for the optics, 73 empty bands) and 67 min (131 empty bands) on 16 vCPUs (AMD EPYC).", "Together these used 20 vCPU-hours."]}}